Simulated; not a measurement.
{"formula": "Mg2InPN4", "space_group": "Pmn2_1", "property": "point defect", "of": {"defect": "In on Mg's site"}, "method": {"name": "DD-RSH-CAM supercell at one k-point, with the atoms held where r²SCAN left them after a search in PBEsol, and corrected for its size", "program": "VASP 6.6.1, with our DFT code for the band gap and the permittivities, and pydefect 0.10.1 for the correction"}, "notes": ["Charges from +1 to −1 were calculated, in a supercell of 64 atoms whose images lie 10.0 Å apart. There, at one mean-value k-point, away from Γ, VASP relaxed eleven defect structures with PBEsol, and then, with r²SCAN, the best at each charge that the defect held. A relaxation stops, often at its first step in the second functional, once it is predicted to gain under 4 meV more in the first or 8 meV in the second, and that gain is counted. One that runs out of steps may have up to 50 meV left. The size correction (after Kumagai and Oba) uses a static permittivity of 7.8 to 9.9 by axis.", "Only the nearest neighbours are listed, so longer bonds may be left out.", "A shallow level's depth isn't the hybrid's own, since the model takes its mass and permittivity from the study in r²SCAN.", "The remaining notes are on the crystal's structure and ground state.", "The gap in r²SCAN is typically 20 to 30% too narrow, by our tests."], "structure": {"cell": {"a": 6.433, "b": 5.662, "c": 5.23}, "sites": [["Mg", "4b", 0.2472, 0.169, 0], ["In", "2a", 0, 0.3522, 0.4981], ["P", "2a", 0, 0.676, 0.9925], ["N", "2a", 0, 0.3938, 0.0828], ["N", "2a", 0, 0.6898, 0.6775], ["N", "4b", 0.2078, 0.8188, 0.1046]], "relaxed_in": "r²SCAN", "starting_structure": "a calculated one from the Alexandria database"}, "values": {"host_band_gap_eV": 3.91, "stable_charges": [1, 0], "transition_levels": [{"charges": "+1/0", "above_valence_band_eV": 3.86, "below_conduction_band_eV": 0.05, "kind": "shallow donor"}]}, "ground_state": {"method": "r²SCAN", "program": "our DFT code", "energy_above_hull_meV_per_atom": 8, "magnetic_order": "none"}, "notes_on_the_results": {"notes": ["VASP then ran DD-RSH-CAM on three of the defect's structures and on the perfect cell, with the atoms held. Those are the states that were stable in r²SCAN or might become so, and the hybrid hasn't tested any other charge. The valence-band top is the perfect cell's highest level, moved by r²SCAN's step from its k-point to the true top, and the gap of 3.9 eV is DD-RSH-CAM's by our DFT code. DD-RSH-CAM's share of exact exchange falls from 100% at short range to 21% at long range, which is the inverse of the crystal's electronic permittivity, and is half way between at 0.3 Å.", "As the Fermi level rises through the gap, the defect's charge goes from +1 to 0. (+1/0) is shallow: no deeper state of its electron was found, and a hydrogen-like model with a calculated band mass of 0.3 free-electron masses binds it by roughly 0.049 eV. No negative state was found to be stable in the gap (though the crossing (+1/−1) lies only 0.11 eV inside the conduction band).", "Counting from the valence-band top, the study from r²SCAN's energies, in HSE06's gap of 3.2 eV, has (+1/0) shallow, about 0.049 eV from the conduction-band bottom by a hydrogen-like model.", "At a charge of +1, it has 4 N at 2.09 to 2.14 Å, where Mg had 4 N at 2.04 to 2.09 Å.", "In DD-RSH-CAM some of the charge is in a band at a charge of 0, so that state is left out.", "At a charge of −1 the extra electrons spread widely from each of the search's usual starting structures that settled in PBEsol, whose conduction band lies too low. So four distorted starting structures were relaxed again at a k-point where that band lies 0.67 eV higher. The lowest structure that kept those electrons localised was relaxed in r²SCAN at the usual k-point, and kept them there too.", "These further numbers aren't settled. A state at a charge of 0 isn't counted, since some of the charge is in a band. If it is counted, then by DD-RSH-CAM's own states, at +1, 0 and −1, (+1/0) lies 0.01 eV inside the conduction band. The energy of so spread an electron depends on the cell. At its one k-point, the perfect crystal's lowest empty level lies 0.77 eV above the conduction-band bottom, and the electron gains up to 0.42 eV by exchange with itself."], "on_the_method": {"known_error": "This sort of defect wasn't checked systematically, but donors' levels deeper than 0.1 eV were 0.4 eV from measured ones on average, and anion vacancies' 0.2 eV."}}, "run_times": {"this_property": ["Our DFT code, r²SCAN DFPT permittivity and Born charges with their ground state (16 atoms, 96 k-points, further k-points of its own for the field's response): 29 s on 16 vCPUs (AMD EPYC).", "Our DFT code, RPA@r²SCAN dielectric matrix at one q-point with its ground state (16 atoms, 2 k-points, 795 empty bands, 150 eV screening cutoff): 15 s on 16 vCPUs (AMD EPYC).", "Our DFT code, DD-RSH-CAM single point (16 atoms, 54 k-points): 44 s on 16 vCPUs (AMD EPYC).", "Our DFT code, DD-RSH-CAM's screened stand-in single point with band energies (16 atoms, 54 k-points, bands at 2 k-points): 72 s on 16 vCPUs (AMD EPYC).", "Our DFT code, r²SCAN single point (16 atoms, 48 k-points): 7 s on 4 vCPUs (Intel Xeon 6975P-C).", "Our DFT code, HSE06 single point with band energies (16 atoms, 54 k-points, bands at 2 k-points): 54 s on 16 vCPUs (AMD EPYC).", "Our DFT code, r²SCAN single point with band energies (16 atoms, 108 k-points, bands at 4 k-points): 18 s on 4 vCPUs (AMD EPYC).", "Our DFT code, r²SCAN DFPT Γ-point phonons, permittivity and Born charges with their ground state (16 atoms, 96 k-points, further k-points of its own for the field's response): 52 s on 16 vCPUs (AMD EPYC).", "pydefect, finite-size charge corrections, 14 runs: 2 to 3 s each on 4 vCPUs (AMD EPYC), summing to 35 s.", "Its runs, timed or not, include those on the perfect crystal, and the semilocal search for the defect's structures."]}}